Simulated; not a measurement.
{"formula": "YZr2Rh", "space_group": "P4mm", "property": "plasma frequency and Fermi velocity", "method": {"name": "r²SCAN", "program": "The DFT code and BoltzTraP2 26.3.1", "known_error": "In our tests on 28 metals, its plasma frequencies missed the measured ones by 13% in the median and were mostly too high, most of all in the magnets Fe and FeSn, at 1.7 and 2.6 times the measured."}, "notes": ["BoltzTraP2 interpolated the bands from 228 irreducible k-points. The sums over the Fermi surface are at 300 K, without spin–orbit coupling. The plasma frequency is Drude's, unscreened. All electrons are taken to have one mean free path λ, which isn't calculated. Correlations that make electrons heavier are left out.", "These are the figures of the magnetic order that is given, and can change much with that order."], "caution": "The crystal's structure or ground state is in some doubt; see the notes after the results.", "structure": {"cell": {"a": 3.365, "c": 7.848}, "sites": [["Y", "1a", 0, 0, 0], ["Zr", "1a", 0, 0, 0.4218], ["Zr", "1b", 0.5, 0.5, 0.6833], ["Rh", "1b", 0.5, 0.5, 0.2333]], "relaxed_in": "r²SCAN", "starting_structure": "a calculated one from the Alexandria database"}, "values": {"plasma_frequency_eV": 3.75, "rms_fermi_velocity_1e5_m_per_s": 3.63, "resistivity_times_mean_free_path_1e-16_ohm_m2": 13.4, "lowest_plasma_frequency_eV": 3.13, "highest_plasma_frequency_eV": 4.02, "resistivity_times_mean_free_path_along_best_axis_1e-16_ohm_m2": 12.0, "resistivity_times_mean_free_path_along_worst_axis_1e-16_ohm_m2": 17.7, "spin_polarisation_of_current_percent": 11}, "ground_state": {"method": "r²SCAN", "program": "dft", "energy_above_hull_meV_per_atom": 122, "magnetic_order": "ferromagnetic", "kind_of_order_is_decided_in_this_method": false}, "notes_on_the_results": {"notes": ["The plasma frequency is 4.02 eV in the ab plane and 3.13 along c, with a root mean square of 3.75.", "The resistivity times λ is 12.0 × 10⁻¹⁶ Ω m² in the ab plane and 17.7 along c, with a harmonic mean of 13.4.", "The mean plasma frequency is 2.79 eV for the majority spin and 2.50 eV for the minority spin, which add in squares. In these sums the two spins have 0.51 and 0.40 states per eV and atom, with root-mean-square velocities of 3.60 and 3.67 × 10⁵ m/s. With one relaxation time, the current's spin polarisation is 11%, in favour of the majority spin.", "The remaining notes are on the crystal's structure and ground state.", "The magnetic order is undecided, since the lowest states are too close to rank with confidence. DFT often gives a metal weak moments that the real one lacks, so this one's may not be real."]}, "run_times": {"this_property": ["r²SCAN single point with band energies, 3 runs (4 atoms, 2,352 k-points, spin-polarised): from 26 s (bands at 92 k-points) to 38 s (bands at 320 k-points) on 16 vCPUs (Intel Xeon), summing to 90 s.", "BoltzTraP2, band interpolation and Boltzmann transport, 2 runs (4 atoms, 10 bands): 6 s (92 irreducible k-points) and 9 s (228 irreducible k-points) on 4 vCPUs (AMD EPYC).", "Together these used 25 vCPU-minutes."]}}